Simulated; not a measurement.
{"series": "MoO(C6H6)* → MoO* + C6H6* (C6H6 is benzene, C6H6), on the clean faces of conductors", "what_changes": "the face", "about": "These values are gathered from the members' own records, and the series may have further members that aren't given here. A pair of members is compared in the methods that have both. The methods disagree on it if two put it in opposite orders, each by more than any stated margin, and it's otherwise too close to tell if one is within that margin. Signs are counted likewise. A percentage is null where the mean size is within the margin. Agreement between methods doesn't show that they're right.", "quantities": [{"quantity": "the reaction's energy, in eV", "methods_and_checks": ["Plane-wave PAW DFT. rev-vdW-DF2 made the structures and vibrations, from starts that learned potentials proposed, and r²SCAN+rVV10, optB88-vdW and RPBE are single points on those structures. optB88-vdW is close kin to rev-vdW-DF2, so their agreement shows little, and RPBE has no dispersion, so it binds large fragments too weakly. A star marks what is adsorbed. Each fragment is alone in its cell on a clean face, where a film that grows is crowded and rough. Energies are electronic, with no zero-point energy unless they say so. Against 9 binding energies of H, O and small molecules on Ru, Rh and Ir, derived from measurements, the mean absolute error was 0.33 eV (29% of the mean size) in rev-vdW-DF2, 0.49 (43%) in r²SCAN+rVV10, 0.33 (29%) in optB88-vdW and 0.29 (25%) in RPBE. In rev-vdW-DF2, all of them were too strong. RPBE's error is mostly that of NH₃ and two alkanes, which it binds too weakly or not at all. In rev-vdW-DF2, 7 differences between them of over 0.2 eV (0.61 on average) were 25% off, and 100% had the right sign. So rev-vdW-DF2 missed our pass mark (0.2 eV and 25%, with differences under 50% off and 85% right in sign). Trends between faces are barely tested. No measured case had a halogen, a precursor or a large ligand, or was on Mo or a compound. In all 26 whole reactions that were checked against tabulated enthalpies (of metal halides, carbonyls and RuO₄), all four methods put the way from the gaseous precursor to the film too far uphill, by a mean 1.6 to 1.9 eV a molecule (47% to 57% of the mean size). Their spread doesn't show this error, and how it's shared among the steps is unknown."], "members": [{"member": "Mo(110)", "note": "MoO(C6H6)* has a ring that lies on the slab, and holds its Mo by only one carbon, so it's well on the way to splitting.", "rev-vdW-DF2": 0.31, "r²SCAN+rVV10": 0.33, "optB88-vdW": 0.24, "RPBE": 0.16}, {"member": "Mo(111)", "rev-vdW-DF2": 0.28, "r²SCAN+rVV10": 0.25, "optB88-vdW": 0.23, "RPBE": 0.22}, {"member": "Mo(321)", "note": "MoO(C6H6)* has a ring that lies on the slab, and holds its Mo by only one carbon, so it's well on the way to splitting.", "rev-vdW-DF2": 0.19, "r²SCAN+rVV10": 0.21, "optB88-vdW": 0.15, "RPBE": 0.07}], "agreement": {"margin": 0.05, "all methods but RPBE": {"on_each_member's_sign": {"agree": 3, "disagree": 0}, "on_each_pair's_order": {"agree": 1, "disagree": 0, "too_close_to_tell": 2}}, "all methods": {"on_each_member's_sign": {"agree": 3, "disagree": 0}, "on_each_pair's_order": {"agree": 1, "disagree": 1, "too_close_to_tell": 1}}, "r²SCAN+rVV10 against rev-vdW-DF2": {"on_each_member's_sign": {"agree": 3, "disagree": 0}, "on_each_pair's_order": {"agree": 1, "disagree": 0, "too_close_to_tell": 2}, "mean_difference": 0.00333, "mean_absolute_difference_as_percent_of_the_mean_size": 9.0, "mean_absolute_difference_in_changes_between_members_as_percent_of_their_mean_size": 41.7}, "optB88-vdW against rev-vdW-DF2": {"on_each_member's_sign": {"agree": 3, "disagree": 0}, "on_each_pair's_order": {"agree": 2, "disagree": 0, "too_close_to_tell": 1}, "mean_difference": -0.0533, "mean_absolute_difference_as_percent_of_the_mean_size": 20.5, "mean_absolute_difference_in_changes_between_members_as_percent_of_their_mean_size": 25.0}, "RPBE against rev-vdW-DF2": {"on_each_member's_sign": {"agree": 3, "disagree": 0}, "on_each_pair's_order": {"agree": 2, "disagree": 0, "too_close_to_tell": 1}, "mean_difference": -0.11, "mean_absolute_difference_as_percent_of_the_mean_size": 42.3, "mean_absolute_difference_in_changes_between_members_as_percent_of_their_mean_size": 75.0}}}, {"quantity": "the barrier, as the rise from the reactants to the highest of them, the top and the products, in eV", "methods_and_checks": ["Plane-wave PAW DFT. rev-vdW-DF2 made the structures and vibrations, from starts that learned potentials proposed, and r²SCAN+rVV10, optB88-vdW and RPBE are single points on those structures. optB88-vdW is close kin to rev-vdW-DF2, so their agreement shows little, and RPBE has no dispersion, so it binds large fragments too weakly. A star marks what is adsorbed. Each fragment is alone in its cell on a clean face, where a film that grows is crowded and rough. Energies are electronic, with no zero-point energy unless they say so. Against 15 barriers of small molecules on Ru, Rh, Ir and NiAl, derived from measurements (three are those of functionals that match molecular beams, one of them RPBE), the mean absolute error was 0.41 eV (46% of the mean size) in rev-vdW-DF2, 0.50 (55%) in r²SCAN+rVV10, 0.35 (39%) in optB88-vdW and 0.16 (18%) in RPBE. On average rev-vdW-DF2 put the 7 from the gas 0.56 eV (77%) too low, the 5 splittings on the surface 0.29 eV (31%) too low and the 3 recombinations 0.28 eV (22%) too high. In rev-vdW-DF2, 29 differences between them of over 0.2 eV (0.87 on average) were 58% off, and 86% had the right sign. So rev-vdW-DF2 missed our pass mark (0.2 eV and 25%, with differences under 50% off and 85% right in sign). RPBE met it. Trends between faces are barely tested. No measured case had a halogen, a precursor or a large ligand, or was on Mo or a silicide. In all 26 whole reactions that were checked against tabulated enthalpies (of metal halides, carbonyls and RuO₄), all four methods put the way from the gaseous precursor to the film too far uphill, by a mean 1.6 to 1.9 eV a molecule (47% to 57% of the mean size). Their spread doesn't show this error, and how it's shared among the steps is unknown."], "members": [{"member": "Mo(110)", "note": "MoO(C6H6)* has a ring that lies on the slab, and holds its Mo by only one carbon, so it's well on the way to splitting. On a rigid slab the saddle has no imaginary mode, so its lowest one is left out of the rates.", "rev-vdW-DF2": 0.62, "r²SCAN+rVV10": 0.68, "optB88-vdW": 0.58, "RPBE": 0.57}, {"member": "Mo(111)", "note": "On the lowest proposed path DFT found no saddle, and its start relaxed straight to the products. ", "rev-vdW-DF2": 0.68, "r²SCAN+rVV10": 0.67, "optB88-vdW": 0.61, "RPBE": 0.64}, {"member": "Mo(321)", "note": "In DFT a rough band between a minimum of the reactants and one of the products showed no saddle above both, so the top is the highest minimum on it. MoO(C6H6)* has a ring that lies on the slab, and holds its Mo by only one carbon, so it's well on the way to splitting.", "rev-vdW-DF2": 0.38, "r²SCAN+rVV10": 0.42, "optB88-vdW": 0.33, "RPBE": 0.33}], "agreement": {"margin": 0.05, "all methods but RPBE": {"on_each_member's_sign": {"agree": 3, "disagree": 0}, "on_each_pair's_order": {"agree": 2, "disagree": 0, "too_close_to_tell": 1}}, "all methods": {"on_each_member's_sign": {"agree": 3, "disagree": 0}, "on_each_pair's_order": {"agree": 2, "disagree": 0, "too_close_to_tell": 1}}, "r²SCAN+rVV10 against rev-vdW-DF2": {"on_each_member's_sign": {"agree": 3, "disagree": 0}, "on_each_pair's_order": {"agree": 2, "disagree": 0, "too_close_to_tell": 1}, "mean_difference": 0.03, "mean_absolute_difference_as_percent_of_the_mean_size": 6.5, "mean_absolute_difference_in_changes_between_members_as_percent_of_their_mean_size": 23.3}, "optB88-vdW against rev-vdW-DF2": {"on_each_member's_sign": {"agree": 3, "disagree": 0}, "on_each_pair's_order": {"agree": 2, "disagree": 0, "too_close_to_tell": 1}, "mean_difference": -0.0533, "mean_absolute_difference_as_percent_of_the_mean_size": 9.5, "mean_absolute_difference_in_changes_between_members_as_percent_of_their_mean_size": 10.0}, "RPBE against rev-vdW-DF2": {"on_each_member's_sign": {"agree": 3, "disagree": 0}, "on_each_pair's_order": {"agree": 3, "disagree": 0}, "mean_difference": -0.0467, "mean_absolute_difference_as_percent_of_the_mean_size": 8.3, "mean_absolute_difference_in_changes_between_members_as_percent_of_their_mean_size": 3.3}}}]}